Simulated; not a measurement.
{"formula": "Ca2CoRhSn4", "space_group": "Amm2", "property": "magnetic ground state among collinear orders", "method": {"name": "r²SCAN", "program": "dft", "known_error": "On metals of V to Ni other than oxides and halides in our tests, it told rightly whether a magnet has a net moment or is an antiferromagnet in 82 of 96, made strong magnets' net moments 14% too large on average, and gave moments to 13 of 22 that have no magnetic order. Its competing phases and elements may have used any of our builds. Put on one zero, their energies agreed within 0.13 meV per atom in nine of ten, but about one magnetic run in fifty ended in another state."}, "notes": ["The moments are spins alone, and a site's is that within a sphere whose radius is about 0.4 of its atom's shortest bond.", "The values with spin–orbit coupling rest on a further run, with no atom moved and the spins started along c. All the others leave it out.", "r²SCAN puts the magnetic metals Cr, Fe and Co too low in energy beside many of their compounds, so one that has been made can seem unstable, most of all where that element is among its competing phases.", "Plain r²SCAN's moments in the antiferromagnetic metals that we tested were about right where the measured ones are large, but 1 to 2 μB too high where those are about 2 μB or less. Plain r²SCAN also gives moments, small or large, to many metals that have no magnetic order."], "caution": "Some of these results are doubtful; see the notes after them.", "structure": {"cell": {"a": 7.41, "b": 4.28, "c": 10.987}, "sites": [["Ca", "2a", 0, 0, 0], ["Ca", "2b", 0.5, 0, 0.1269], ["Co", "2a", 0, 0, 0.2747], ["Rh", "2b", 0.5, 0, 0.851], ["Sn", "4c", 0.1973, 0, 0.7101], ["Sn", "4c", 0.2923, 0, 0.4142]], "relaxed_in": "r²SCAN", "starting_structure": "a calculated one from the Open Quantum Materials Database"}, "values": {"magnetic_order": "antiferromagnetic", "kind_of_order_is_decided_in_this_method": true, "net_moment_μB_per_formula_unit": 0.0, "site_moments_μB": {"Co": [0.78, -0.78]}, "with_spin_orbit": {"sizes_of_spin_moments_μB": {"Co": 0.73}}, "without_it_on_the_same_k_points": {"sizes_of_spin_moments_μB": {"Co": 0.73}}, "list_of_orders": [{"order": "the ground state's order (spins opposed in all of the Co–Co pairs at 4.27 Å, half at 5.88 Å and none at 7.41 Å)", "energy_meV_per_magnetic_atom": -3.8}, {"order": "spins opposed in none of the Co–Co pairs at 4.27 Å, all at 5.88 Å and all at 7.41 Å (0.5 μB on Co)", "energy_meV_per_magnetic_atom": -2.3}, {"order": "spins opposed in all of the Co–Co pairs at 4.27 Å, half at 5.88 Å and all at 7.41 Å (0.5 μB on Co)", "energy_meV_per_magnetic_atom": -0.7}, {"order": "no moments", "energy_meV_per_magnetic_atom": 0}]}, "ground_state": {"method": "r²SCAN", "program": "dft", "energy_above_hull_meV_per_atom": 55}, "notes_on_the_results": {"notes": ["By their coarse meshes of k-points, the list's energies can be several meV off.", "Spins are opposed in all of the Co–Co pairs at 4.28 Å and in half at 5.90 Å. The spins form alternating (011) layers, 4.0 Å apart. Only some starts reach its moments, and DFT often gives such a metal moments that the real one lacks, so this one's may not be real.", "This is the lowest state found from eight collinear starts. The list's distances and energies, per Co, are from rougher runs with fewer k-points, on the structure relaxed from parallel spins. With the two compared states relaxed and with the full k-points, this state lies 6.6 meV per Co below the state without moments. The list leaves out further states, from 0.0 up."]}}